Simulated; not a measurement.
{"formula": "Ba2BiAlO6", "space_group": "Fm-3m", "property": "lattice thermal conductivity", "of": {"temperature_K": 300}, "method": {"name": "the phonons' Boltzmann equation with three-phonon, four-phonon and isotope scattering, and wave-like tunnelling between branches, on forces from r²SCAN", "program": "The DFT code, phono3py 4.13 and FourPhonon 1.3, with our own scripts for the force constants", "known_error": "In our test of r²SCAN near 300 K on 44 crystals that are bonded in three dimensions, it lay typically 13% above single crystals' measured values and 50% above polycrystals', and one in ten was off by a factor of 2."}, "notes": ["The crystal is taken as perfectly ordered, and any mixing of its elements on one kind of site, as in a solid solution, would usually lower the conductivity, and greatly if their masses differ widely.", "The conductivity is a mean over directions, for the perfect lattice as it is at 0 K, whether or not that survives to this temperature.", "The force constants were fitted to the forces in 52 randomly displaced supercells, without the long-range forces of Born charges, for which the crystal's gap in r²SCAN is too narrow.", "The strongest bonds set the cubic forces' share, which says little of a loosely held atom.", "The carriers' medians are weighted by the heat that each mode carries, and that of the free path needn't be the product of the other two. These medians follow whichever modes still carry the heat, so more scattering can raise them.", "Branches are counted from the lowest at each wavevector.", "The phonons' mesh has 729 wavevectors, and a listed mode's share of the heat is that of all its equivalent wavevectors together. The modes nearest Γ also stand for the longer waves that the mesh misses, so their shares, and those of the lowest frequencies, depend on the mesh.", "Tunnelling between branches is in the conductivity, and is left out of the shares of the heat and of the medians.", "Wavevectors q are in the reciprocal axes of the conventional cell.", "The vibrations are calculated without spin–orbit coupling, which can shift them with such heavy atoms."], "caution": "The crystal's structure or ground state is in some doubt; see the notes after the results.", "values": {"conductivity_W_per_m_K": 5.4, "isotopically_pure_conductivity_W_per_m_K": 5.4, "conductivity_in_100_nm_grains_W_per_m_K": 4.2, "frequency_below_which_heat_is_carried_in_100_nm_grains_cm-1": {"50%": 93, "90%": 293}, "percent_of_heat_by_the_lowest_three_branches_in_100_nm_grains": 53, "lattice_thermal_diffusivity_mm2_per_s": 2.1, "isochoric_heat_capacity_MJ_per_m3_K": 2.57, "heat_carriers": {"median_free_path_nm": 18, "median_speed_km_per_s": 3.2, "median_lifetime_ps": 6.8, "percent_of_heat_capacity_that_carries_half_the_heat": 1.3}, "frequency_below_which_heat_is_carried_cm-1": {"50%": 76, "90%": 261}, "percent_of_heat_by_frequency_cm-1": {"0 to 50": 29, "50 to 100": 33, "100 to 150": 6, "150 to 200": 11, "200 to 250": 9, "250 to 300": 4, "300 to 350": 2, "over 350": 5}, "percent_of_heat_by_branch": {"1": 17, "2": 21, "3": 26, "4": 1, "5": 1, "6": 1, "7 to 30": 33}, "modes_that_carry_the_most_heat": [{"branch": 3, "at": "q = (1/9, 1/9, 1/9)", "equivalent_wavevectors": 8, "frequency_cm-1": 49, "speed_km_per_s": 5.9, "lifetime_ps": 23, "percent_of_heat": 10.1}, {"branch": 3, "at": "q = (1/3, 1/9, 1/9)", "equivalent_wavevectors": 24, "frequency_cm-1": 85, "speed_km_per_s": 4.8, "lifetime_ps": 7.5, "percent_of_heat": 4.5}, {"branch": 3, "at": "q = (2/9, 2/9, 0)", "equivalent_wavevectors": 12, "frequency_cm-1": 75, "speed_km_per_s": 5.1, "lifetime_ps": 10, "percent_of_heat": 4.0}, {"branch": 1, "at": "q = (2/9, 0, 0)", "equivalent_wavevectors": 6, "frequency_cm-1": 35, "speed_km_per_s": 3.6, "lifetime_ps": 32, "percent_of_heat": 3.7}, {"branch": 2, "at": "q = (2/9, 0, 0)", "equivalent_wavevectors": 6, "frequency_cm-1": 35, "speed_km_per_s": 3.6, "lifetime_ps": 32, "percent_of_heat": 3.7}, {"branch": 2, "at": "q = (1/3, 1/9, 1/9)", "equivalent_wavevectors": 24, "frequency_cm-1": 53, "speed_km_per_s": 3.1, "lifetime_ps": 14, "percent_of_heat": 3.6}, {"branch": 3, "at": "q = (2/9, 0, 0)", "equivalent_wavevectors": 6, "frequency_cm-1": 50, "speed_km_per_s": 5.3, "lifetime_ps": 13, "percent_of_heat": 3.3}, {"branch": 2, "at": "q = (2/9, 2/9, 0)", "equivalent_wavevectors": 12, "frequency_cm-1": 49, "speed_km_per_s": 3.4, "lifetime_ps": 18, "percent_of_heat": 3.1}], "heat_capacity_weighted_anharmonic_linewidth_percent_of_frequency": 3.1, "cubic_forces_at_classical_thermal_displacements_percent_of_harmonic": 16, "four_phonon_percent_of_heat_carrying_phonons_scattering": 8, "tunnelling_percent_of_conductivity": 9}, "structure": {"cell": {"a": 8.128}, "sites": [["Ba", "8c", 0.25, 0.25, 0.25], ["Bi", "4a", 0, 0, 0], ["Al", "4b", 0.5, 0.5, 0.5], ["O", "24e", 0.2597, 0, 0]], "relaxed_in": "r²SCAN", "starting_structure": "a calculated one from the Alexandria database"}, "ground_state": {"method": "r²SCAN", "program": "dft", "energy_above_hull_meV_per_atom": 27, "magnetic_order": "none"}, "notes_on_the_results": {"notes": ["The conductivity would be 9% higher without four-phonon scattering, and 1% lower in the relaxation-time approximation.", "Our own correction for the longest sound waves, which phono3py's mesh samples poorly, gives 12% of the conductivity.", "The grains' walls are taken to scatter every phonon. The conductivity in grains includes 0.50 W/(m K) of tunnelling, which was calculated again with the walls' scattering added to the modes' widths.", "Tunnelling isn't calculated again for the mean values without four-phonon scattering and with one isotope of each element, but is held at 0.50 W/(m K).", "By the fitted force constants, the lowest optical mode at Γ is 115 cm⁻¹, with 100% of its kinetic energy on O; and the lowest mode of the waves that double the cell, at L, is 85 cm⁻¹, moving the atoms mostly across the wavevector, with 57% of its kinetic energy on Ba and 34% on Bi. A mode can be low because its atoms are heavy, so these shares needn't show which atom is held most loosely.", "A separate calculation of its harmonic spectrum, by frozen waves, found no imaginary mode at its own wavevectors.", "The remaining notes are on the crystal's structure and ground state.", "In r²SCAN, a gap as narrow as this crystal's is often half the real one, or less."]}, "run_times": {"this_property": ["Drawing of randomly displaced supercells: 1 s on 4 vCPUs (AMD EPYC).", "r²SCAN single point, 56 runs: from 10 s (30 atoms, 45 k-points) to 38 s (50 atoms, 72 k-points) on 16 vCPUs (AMD EPYC), summing to 18 min.", "phono3py and FourPhonon, phonon Boltzmann transport with three-phonon scattering and randomly sampled four-phonon processes, after a fit of force constants to given forces (10 atoms, 729 three-phonon q-points): 49 s on 16 vCPUs (AMD EPYC).", "Together these used 5.1 vCPU-hours."]}}